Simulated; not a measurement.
{"formula": "SrPd3Al2", "space_group": "Cmcm", "property": "relaxed structure and formation energy", "method": {"name": "r²SCAN", "program": "dft", "known_error": "On alloys and other crystals with few anions or none in our tests, it missed measured formation enthalpies by 0.05 eV per atom and volumes by 1.5% on average. Its competing phases and elements may have used any of our builds. Put on one zero, their energies agreed within 0.13 meV per atom in nine of ten, but about one magnetic run in fifty ended in another state."}, "notes": ["A learned potential took the relaxation's first steps, and DFT finished it. No distortion of lower symmetry was looked for, except any that an order of spins or orbitals brings, so the crystal may be unstable against one.", "The hull is built from a list of measured and predicted phases of these elements, in the same method. Most of those were relaxed by a learned potential and then loosely by DFT, which in a few left the potential's cell as it was.", "In our tests the cohesive energies of 22 transition metals missed by 0.4 eV per atom on average, and a compound carries its elements' errors in proportion.", "The states at the Fermi level are averaged over about 0.1 eV.", "A label such as Pd1 counts that element's sites, in the structure's order.", "The formation energy is relative to fcc Sr (ferromagnetic in r²SCAN, unlike the real metal; the moments lower that metal by about 8 meV per Sr atom), fcc Pd (ferromagnetic in r²SCAN, unlike the real metal; the moments lower that metal by about 10 meV per Pd atom) and fcc Al."], "values": {"formation_energy_eV_per_atom": -0.809, "energy_above_hull_meV_per_atom": 49, "cohesive_energy_eV_per_atom": 4.36, "band_gap_eV": 0.0, "states_at_fermi_level_per_eV_per_atom": 0.39, "unenhanced_sommerfeld_coefficient_mJ_per_K2_per_mol_of_atoms": 0.93, "density_g_per_cm3": 6.54, "volume_Å3_per_atom": 19.52, "magnetic_order": "none", "dimensions_of_bonding": 3, "is_polar": false, "nearest_neighbours_Å": {"Pd–Al": 2.49, "Sr–Pd": 3.14}, "neighbours": {"Sr": "11 Pd (9 at 3.14 to 3.47 and 2 at 3.92 Å), 8 Al (4 at 3.62 and 4 at 3.73 Å) and 2 Sr at 4.02 Å", "Pd1": "4 Al at 2.57 Å, 4 Pd (2 at 2.74 and 2 at 2.92 Å) and 3 Sr (1 at 3.14 and 2 at 3.42 Å)", "Pd2": "4 Al (2 at 2.49 and 2 at 2.64 Å), 3 Pd (1 at 2.74 and 2 at 2.94 Å) and 4 Sr (1 at 3.24, 2 at 3.47 and 1 at 3.92 Å)", "Al": "6 Pd (2 at 2.49, 2 at 2.57 and 2 at 2.64 Å), 2 Al at 2.72 Å and 4 Sr (2 at 3.62 and 2 at 3.73 Å)"}, "lowest_mixture_of_other_formulas": [{"formula": "SrPd2Al", "space_group": "Pmmn", "share_of_atoms": 0.667, "formation_energy_eV_per_atom": -0.785, "structure_is_from": "Alexandria"}, {"formula": "PdAl", "space_group": "P2_13", "share_of_atoms": 0.333, "formation_energy_eV_per_atom": -0.926, "structure_is_from": "the Materials Project"}], "energy_above_that_mixture_meV_per_atom": 24}, "structure": {"cell": {"a": 10.527, "b": 8.174, "c": 5.443}, "sites": [["Sr", "4c", 0, 0.181, 0.25], ["Pd", "4c", 0, 0.5652, 0.25], ["Pd", "8g", 0.2014, 0.7771, 0.25], ["Al", "8e", 0.2988, 0, 0]], "relaxed_in": "r²SCAN", "before_relaxation": {"source": "a calculated one from the Alexandria database", "space_group": "Cmcm", "cell": {"a": 10.612, "b": 8.204, "c": 5.502}, "sites": [["Sr", "4c", 0, 0.1796, 0.25], ["Pd", "4c", 0, 0.5641, 0.25], ["Pd", "8g", 0.2004, 0.778, 0.25], ["Al", "8e", 0.2989, 0, 0]]}}, "notes_on_the_results": {"notes": ["The crystal lies 49 meV per atom above another structure of this formula, one built by analogy with a form of SrPt₃Al₂, in space group P6/mmm. That structure has a formation energy of −0.858 eV per atom and 18.5 Å³ per atom, and is listed with 6 atoms in its primitive cell. On its own mesh of k-points, that structure's gap is zero in r²SCAN.", "No lower state came from starting with parallel spins."]}, "run_times": {"relaxation_and_ground_state": ["The learned potential PET-MAD, first guess at the structure, which DFT may not use (12 atoms): 11 s on 4 vCPUs (Intel Xeon).", "r²SCAN single point, 5 runs (12 atoms): from 16 s (36 k-points, spin-polarised) to 38 s (360 k-points) on 4 vCPUs (Intel Xeon), summing to 2.1 min.", "r²SCAN relaxation (12 atoms, 180 k-points, 7 steps): 14 s on 16 vCPUs (Intel Xeon).", "r²SCAN single point with band energies (12 atoms, 192 k-points, bands at 166 k-points): 17 s on 16 vCPUs (Intel Xeon).", "Together these used 18 vCPU-minutes."]}}